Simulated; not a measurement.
{"step": "Al(CH3CH(CH2)CH3)3I* + TiI3* → Al(CH3CH(CH2)CH3)2I* + Ti(CH3CH(CH2)CH3)I3*", "abbreviations": {"CH3CH(CH2)CH3": "isobutyl, C4H9"}, "face": "γ-TiAl(110)", "about": "Part of a network of reactions for the thermal atomic layer deposition of TiAl on itself. The slab was cut from the crystal at rev-vdW-DF2's lattice (a = 2.808, c = 4.064 Å), and is 8.4 Å thick, with its lowest 57% of atoms held and Al outermost. Its indices are those of the usual four-atom cell, whose a is √2 times that one. In rev-vdW-DF2 it had the lowest surface energy, by only 1 to 3%, of 8 endings of 5 low-index faces that aren't polar, each in its smallest cell, at chemical potentials midway between those of the film's equilibria with its two neighbouring solids. In rev-vdW-DF2's tests of this slab with Cl, CO and an adatom, a finer k-mesh than the energies' moved an energy of adsorption by up to 0.02 eV (1.3%), a wider cell (where the site was the same) by 0.02 eV (1.4%), and more held layers by 0.09 eV (6.0%), where the percentages are of those energies' mean size. The film is taken to be this form of the crystal, though it may grow in another, or be amorphous. The clean slab has no moment in rev-vdW-DF2, but r²SCAN+rVV10 has a magnetic state that is 5 meV an atom lower, which isn't used.", "method": "Plane-wave PAW DFT in our DFT code. rev-vdW-DF2 made the structures and vibrations, from starts that learned potentials proposed, and r²SCAN+rVV10, optB88-vdW and RPBE are single points on those structures. optB88-vdW is close kin to rev-vdW-DF2, so their agreement shows little, and RPBE has no dispersion, so it binds large fragments too weakly. A star marks what is adsorbed. Each fragment is alone in its cell on a clean face, where a film that grows is crowded and rough. Energies are electronic, with no zero-point energy unless they say so. The slab is Al64Ti48, with its lowest 64 atoms held, in a cell of 1.83 nm² by 30 Å, with a dipole correction. Its k-mesh is 2×2 shifted for structures and 2×2 shifted for energies, which are extrapolated from a Gaussian smearing of 0.2 eV. Each energy had a search for lower electronic states. rev-vdW-DF2's also tested for a magnet, and the other methods have spin only where it found one. Wavenumbers are with the slab held still, so by the reduced mass the stretch of a bond to one of its atoms is too low, by up to about half where that atom is much the lighter. Reactants and products are each at their lowest found, and apart, from runs that aren't among those timed here. Atoms count as bonded within 1.22 times the sum of their covalent radii plus 0.1 Å, and hollows of different stacking aren't told apart.", "search": "The learned potential PET-MAD began 18 scans and 40 guesses with the bonds half made, and refined the lowest, which it also tried at 24 other places. Another learned potential climbed from 32 copies of the lowest tops. DFT tried 3 of the lowest paths, and a lower one may exist. Moves between sites and conformers are taken to be faster than the step. One calculator jumped between all these structures, which is the likely cause of any warning on its trajectory's energy.", "known_errors": ["Against 15 barriers of small molecules on Ru, Rh, Ir and NiAl, derived from measurements (three are those of functionals that match molecular beams, one of them RPBE), the mean absolute error was 0.41 eV (46% of the mean size) in rev-vdW-DF2, 0.50 (55%) in r²SCAN+rVV10, 0.35 (39%) in optB88-vdW and 0.16 (18%) in RPBE. On average rev-vdW-DF2 put the 7 from the gas 0.56 eV (77%) too low, the 5 splittings on the surface 0.29 eV (31%) too low and the 3 recombinations 0.28 eV (22%) too high. In rev-vdW-DF2, 29 differences between them of over 0.2 eV (0.87 on average) were 58% off, and 86% had the right sign. So rev-vdW-DF2 missed our pass mark (0.2 eV and 25%, with differences under 50% off and 85% right in sign). RPBE met it. Trends between faces are barely tested. No measured case had a halogen, a precursor or a large ligand, or was on Mo or a silicide.", "In all 26 whole reactions that were checked against tabulated enthalpies (of metal halides, carbonyls and RuO₄), all four methods put the way from the gaseous precursor to the film too far uphill, by a mean 1.6 to 1.9 eV a molecule (47% to 57% of the mean size). Their spread doesn't show this error, and how it's shared among the steps is unknown.", "A random 162 steps were searched again on PET-MAD alone, about three times as hard and from another seed. In rev-vdW-DF2 its top was over 0.1 eV lower (about 14% of a typical barrier) in 24, and that much higher in 11. Only 10 of the lower ones were converged saddles that lead to the products, and those were at most 0.5 eV lower.", "As a test of the program alone, VASP made r²SCAN+rVV10 single points on the same structures for 1099 steps of smaller fragments without spin. Its barriers differed from our DFT code's by a mean 0.004 eV (0.6% of their mean size), and by at most 0.03."], "outcome": "The top is a saddle that was converged on DFT's forces, with a negative curvature along its mode. DFT relaxations from its two sides gave the structures before and after it. Those could stop at 0.05 eV/Å, so either may be a shelf and no true minimum.", "top_above_the_reactants_eV": {"r²SCAN+rVV10": 1.19, "optB88-vdW": 1.13, "RPBE": 1.76}, "reaction_energy_eV": {"rev-vdW-DF2": -0.32, "r²SCAN+rVV10": -0.44, "optB88-vdW": -0.18, "RPBE": 0.23, "range": "0.67 eV, 229% of their mean size (0.26 eV without RPBE)", "signs": "differ, but only by RPBE's"}, "rates": {"about": "By transition-state theory, at kT/h over the highest in free energy of the top and the two sides, with no tunnelling, diffusion or count of equivalent paths. Where two fragments meet, a constant is per site, and is to be multiplied by both coverages. The adsorbate's atoms vibrate harmonically on a rigid slab, with imaginary modes and those under 50 cm⁻¹ raised to that, which understates the entropy of what is loosely bound.", "°C": [200, 300, 400], "forward": {"rev-vdW-DF2_zero_point_change_to_the_top_eV": -0.02, "rev-vdW-DF2_prefactor_over_the_top_at_300_°C_per_s": "4.5e+11", "log10_rate_constant_per_s": {"rev-vdW-DF2": [-0.4, 1.8, 3.2], "r²SCAN+rVV10": [-0.8, 1.4, 2.9], "optB88-vdW": [-0.2, 1.9, 3.4], "RPBE": [-6.9, -3.6, -1.3], "range": [6.7, 5.5, 4.7], "range_without_RPBE": [0.6, 0.5, 0.5]}}, "backward": {"rev-vdW-DF2_zero_point_change_to_the_top_eV": -0.04, "rev-vdW-DF2_prefactor_over_the_top_at_300_°C_per_s": "6.1e+12", "log10_rate_constant_per_s": {"rev-vdW-DF2": [-2.5, 0.2, 2.1], "r²SCAN+rVV10": [-4.2, -1.2, 0.9], "optB88-vdW": [-0.9, 1.5, 3.2], "RPBE": [-3.1, -0.3, 1.7], "range": [3.3, 2.7, 2.3], "range_without_RPBE": [3.3, 2.7, 2.3]}}}, "in_rev-vdW-DF2": {"apart": {"Al(CH3CH(CH2)CH3)3I*": "I to 1 Al", "TiI3*": "Ti to 4 Al and 1 Ti; I to 1 Al (×3)", "Al(CH3CH(CH2)CH3)2I*": "Al to 3 Al and 1 Ti; C to 1 Al; I to 1 Al", "Ti(CH3CH(CH2)CH3)I3*": "Ti to 4 Al and 1 Ti; C to 1 Al; I to 1 Al (×3)"}, "along_the_path": {"before": {"eV_against_the_top_on_the_structures_mesh": -0.15, "parting_Al1–C2_Å": 2.08, "forming_C2–Ti42_Å": 2.98, "bonded": "Ti to 4 Al and 1 Ti; I to 1 Al (×2); I to 2 Al"}, "top": {"eV_against_the_top_on_the_structures_mesh": 0.0, "parting_Al1–C2_Å": 2.48, "forming_C2–Ti42_Å": 2.44, "bonded": "Ti to 4 Al and 1 Ti; I to 2 Al (×2); I to 1 Al"}, "after": {"eV_against_the_top_on_the_structures_mesh": -0.5, "parting_Al1–C2_Å": 4.46, "forming_C2–Ti42_Å": 2.4, "bonded": "C to 1 Al; Ti to 4 Al and 1 Ti; I to 2 Al; I to 1 Al (×2)"}}, "at_the_top": {"bonds_to_the_slab_Å": {"Ti42–Al(s)": [2.98, 3.04, 3.11, 3.12], "Ti42–Ti(s)": [3.0], "I43–Al(s)": [2.72, 3.18], "I44–Al(s)": [2.8, 3.06], "I45–Al(s)": [2.73]}, "own_bonds_Å": {"Al1–C2": 2.48, "C2–C5": 1.51, "C5–H6": 1.16, "C5–C7": 1.54, "C5–C11": 1.53, "Al1–C15": 2.01, "C15–C18": 1.53, "C18–C20": 1.53, "C18–C24": 1.53, "Al1–C28": 1.99, "C28–C31": 1.54, "C31–C33": 1.53, "C31–C37": 1.53, "Al1–I41": 2.57, "C2–Ti42": 2.44, "H6–Ti42": 2.08, "Ti42–I43": 2.98, "Ti42–I44": 2.98, "Ti42–I45": 2.92}, "bader_charge_e": -1.39, "bader_charges_e": {"Al1": 2.16, "C2": -0.59, "C5": 0.04, "C7": 0.01, "C11": 0.01, "C15": -0.67, "C18": 0.08, "C20": 0.02, "C24": 0.01, "C28": -0.67, "C31": 0.08, "C33": 0.02, "C37": 0.01, "I41": -0.71, "Ti42": 1.2, "I43": -0.64, "I44": -0.62, "I45": -0.64}, "work_function_eV": {"clean": 4.27, "with_it": 4.67}, "d_band_centre_of_the_bonded_atoms_when_clean_eV": 1.13, "moment_of_the_cell_μB": 0.4, "largest_move_of_a_slab_atom_Å": 0.19, "wavenumbers_cm-1": "247i 21 22 29 33 36 48 52 56 60 62 69 73 75 78 80 88 91 95 96 98 102 122 131 136 142 152 163 167 185 192 195 214 228 235 244 265 275 284 289 335 350 366 370 382 394 461 479 487 549 560 583 666 692 753 794 798 802 883 887 895 920 938 941 944 948 954 956 976 1001 1007 1014 1079 1113 1131 1145 1157 1168 1180 1185 1188 1207 1287 1292 1301 1314 1342 1347 1351 1353 1362 1363 1381 1384 1388 1407 1417 1429 1432 1436 1436 1440 1446 1447 1451 1452 1453 1463 2368 2685 2799 2799 2826 2858 2875 2907 2922 2930 2931 2944 2947 2953 2981 2984 2991 2992 2993 2994 3000 3005 3010 3018 3029 3048 3111", "structure_Å": "Al1 0.00 0.00 3.91; C2 2.14 0.99 3.13; H3 1.32 1.58 2.70; H4 2.26 -0.06 2.84; C5 2.92 1.56 4.28; H6 3.87 2.10 3.88; C7 2.15 2.64 5.06; H8 1.47 2.14 5.76; H9 1.55 3.29 4.40; H10 2.84 3.28 5.64; C11 3.49 0.55 5.28; H12 2.68 0.16 5.91; H13 3.99 -0.30 4.80; H14 4.22 1.04 5.94; C15 0.02 -1.70 2.84; H16 0.55 -1.35 1.93; H17 -1.06 -1.81 2.56; C18 0.59 -3.05 3.29; H19 0.68 -3.71 2.39; C20 -0.36 -3.78 4.25; H21 -0.49 -3.20 5.18; H22 -1.35 -3.92 3.79; H23 0.05 -4.77 4.52; C24 2.00 -2.91 3.87; H25 2.42 -3.90 4.12; H26 1.99 -2.30 4.79; H27 2.68 -2.44 3.14; C28 -1.17 1.42 3.14; H29 -0.72 2.41 3.31; H30 -1.04 1.21 2.05; C31 -2.68 1.48 3.45; H32 -3.18 2.01 2.61; C33 -2.96 2.29 4.72; H34 -2.48 1.82 5.60; H35 -2.57 3.31 4.63; H36 -4.04 2.35 4.92; C37 -3.31 0.09 3.55; H38 -2.92 -0.47 4.41; H39 -4.41 0.15 3.66; H40 -3.11 -0.52 2.64; I41 -0.15 -0.32 6.45; Ti42 3.97 1.90 1.81; I43 3.13 4.67 2.53; I44 5.28 -0.70 2.47; I45 6.50 2.88 2.89; Ti(s) 4.10 1.98 -1.19; Al(s) 1.73 1.06 0.04; Al(s) 4.20 4.46 0.04; Al(s) 3.92 -0.56 0.02; Al(s) 6.45 2.84 0.16; Al(s) 1.84 6.07 -0.02; Al(s) 6.29 -2.18 -0.02"}}, "notes": ["Whatever has over nine atoms other than H is in a wider cell than the rest. Each energy is taken against its own cell's clean slab."], "doubts": ["Some of these results are doubtful; see the notes after them."], "notes_on_the_results": {"doubts": ["The top has a moment, but r²SCAN+rVV10 would make the whole slab a magnet. So that method ran without spin, and its energy includes rev-vdW-DF2's change with spin, of -0.01 eV.", "The top has a moment in RPBE that differs from rev-vdW-DF2's by over 2 μB, so that energy may include the slab's own magnetism."]}, "run_times": ["a search for a fragment's poses with the learned potential PET-MAD (153 atoms): 2,111 s on 16 vCPUs (Intel Xeon).", "a search for a step's saddles with the learned potential PET-MAD (157 atoms): 4,400 s on 16 vCPUs (AMD EPYC).", "rev-vdW-DF2 search for a saddle and its ends in our DFT code, with the learned potential PET-MAD choosing the steps, 2 runs (157 atoms): 1,731 to 5,627 s each on 16 vCPUs (Intel Xeon).", "rev-vdW-DF2 relaxation of a slab in our DFT code (112 atoms): 58 s on 16 vCPUs (AMD EPYC).", "rev-vdW-DF2 single point on a slab in our DFT code, with a search for lower electronic states, 4 runs (112 to 157 atoms): 33 to 1,868 s each on 16 vCPUs (AMD EPYC, Intel Xeon).", "r²SCAN+rVV10 single point on a slab in our DFT code, with a search for lower electronic states, 2 runs (112 to 157 atoms): 129 to 281 s each on 16 vCPUs (AMD EPYC).", "optB88-vdW single point on a slab in our DFT code, with a search for lower electronic states, 2 runs (112 to 157 atoms): 51 to 919 s each on 16 vCPUs (AMD EPYC).", "RPBE single point on a slab in our DFT code, with a search for lower electronic states, 2 runs (112 to 157 atoms): 94 to 745 s each on 16 vCPUs (AMD EPYC, Intel Xeon).", "searches for saddles and their ends with a learned potential, and not DFT (157 atoms): 35 s on one shared H100.", "rev-vdW-DF2 force constants of an adsorbate by finite differences in our DFT code, 8 runs (157 atoms): 1,556 to 6,413 s each on 16 vCPUs (AMD EPYC, Intel Xeon)."]}